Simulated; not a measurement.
{"formula": "MgGa2", "space_group": "Pbam", "property": "plasma frequency and Fermi velocity", "method": {"name": "r²SCAN", "program": "The DFT code and BoltzTraP2 26.3.1", "known_error": "In our tests on 28 metals, its plasma frequencies missed the measured ones by 13% in the median and were mostly too high, most of all in the magnets Fe and FeSn, at 1.7 and 2.6 times the measured."}, "notes": ["BoltzTraP2 interpolated the bands from 588 irreducible k-points. The sums over the Fermi surface are at 300 K, without spin–orbit coupling. The plasma frequency is Drude's, unscreened. All electrons are taken to have one mean free path λ, which isn't calculated. Correlations that make electrons heavier are left out.", "The remaining notes are on the crystal's structure and ground state.", "A real form can lie above another if it is made at high pressure or temperature. DFT can also misrank two forms, as r²SCAN puts rutile above anatase, and hcp Co above bcc."], "structure": {"cell": {"a": 6.72, "b": 16.184, "c": 4.078}, "sites": [["Mg", "4g", 0.1767, 0.0773, 0], ["Mg", "4g", 0.2001, 0.7801, 0], ["Ga", "4g", 0.0995, 0.4332, 0], ["Ga", "4h", 0.026, 0.6585, 0.5], ["Ga", "4h", 0.0937, 0.1902, 0.5], ["Ga", "4h", 0.1426, 0.9371, 0.5]], "relaxed_in": "r²SCAN", "starting_structure": "a calculated one from the Materials Project"}, "values": {"plasma_frequency_eV": 4.68, "rms_fermi_velocity_1e5_m_per_s": 7.6, "resistivity_times_mean_free_path_1e-16_ohm_m2": 18.6, "lowest_plasma_frequency_eV": 3.29, "highest_plasma_frequency_eV": 6.18, "resistivity_times_mean_free_path_along_best_axis_1e-16_ohm_m2": 12.0, "resistivity_times_mean_free_path_along_worst_axis_1e-16_ohm_m2": 33.1}, "ground_state": {"method": "r²SCAN", "program": "dft", "energy_above_hull_meV_per_atom": 7, "magnetic_order": "none"}, "notes_on_the_results": {"notes": ["The plasma frequency is 6.18 eV along c, 4.09 along a and 3.29 along b, with a root mean square of 4.68. On their own k-mesh, these sums have 0.27 states per eV and atom at the Fermi level.", "The resistivity times λ is 12.0 × 10⁻¹⁶ Ω m² along c, 21.2 along a and 33.1 along b, with a harmonic mean of 18.6.", "The remaining notes are on the crystal's structure and ground state.", "The crystal lies 7 meV per atom above another structure of this formula, a measured one (COD 1523559) in space group P6_3/mmc."]}, "run_times": {"this_property": ["r²SCAN single point with band energies, 7 runs (24 atoms, 100 k-points): from 18 s (bands at 42 k-points) to 92 s (bands at 588 k-points) on 16 vCPUs (AMD EPYC), summing to 5.5 min.", "BoltzTraP2, band interpolation and Boltzmann transport, 4 runs (24 atoms, 12 bands): from 5 s (42 irreducible k-points) to 11 s (588 irreducible k-points) on 4 vCPUs (AMD EPYC), summing to 33 s.", "Together these used 90 vCPU-minutes."]}}